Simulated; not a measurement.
{"property": "formation energy and charge levels of a defect in a 2D semiconductor or insulator", "host": "monolayer MoSe₂ (2H)", "formula": "MoSe2", "defect": "Zn on a site of Mo beside a vacancy on a site of Se", "symbol": "Zn_Mo–v_Se", "series": ["Atoms on a site of Mo, beside a vacancy on a site of Se, in monolayer MoSe₂, with what is put in changing", "Monolayers with Zn on the site of a cation beside a vacancy on the site of an anion, with the host changing"], "method": "Plane-wave PAW DFT in our DFT code, on a free-standing monolayer that repeats only in its plane, with no symmetry and no vibrations. r²SCAN+rVV10 made 79 rough relaxations in a cell of 48 sites at one k-point, from different sites, remade bonds, random moves and net spins, and from the lowest neutral shapes among 120 relaxations in a learned potential. The search had no starts from the learned potential PET-MAD. In 3,051 other cases its starts gave a neutral form over 0.1 eV (4% of a typical gap) below the other first starts' in 1.0%, and such a form of another defect in 2.4%. That test covered only neutral states. r²SCAN+rVV10 relaxed the lowest few at each charge in the main cell of 108 sites at Γ, and HSE06, which has no dispersion here, relaxed the lowest few of those, and each charge's shape at the next. r²SCAN+rVV10 also tried HSE06's lowest. rev-vdW-DF2 relaxed only r²SCAN+rVV10's lowest, or failing that HSE06's. Each of these three functionals has its own lattice, which is held. Forces were brought under 0.025 eV/Å. The charges from −2 to +2 were tried. The screened hybrid is a single point on HSE06's structure. It is r²SCAN with a share of exact exchange that follows the sheet's calculated screening, from 6% at short range to 100% at long range. Spin–orbit coupling is only in the values that name it, which are single points with any moment along the normal. Each listed charge's lowest state in the main cell was tested by our DFT code's search for lower electronic states. A charged cell is corrected to a lone defect by our own form of the dielectric-slab correction (after Komsa and others, Phys. Rev. X 4, 031044), with r²SCAN+rVV10's static polarisabilities and the far atoms' potentials.", "lab_check_and_known_error": "This kind missed its lab check for levels, sites and ionisation energies, and passed it for the type of doping. The levels were measured by tunnelling in Mo and W dichalcogenides on substrates, while these sheets are free, and are themselves uncertain by 0.1 to 0.35 eV. With spin–orbit shifts added, HSE06's one-electron levels missed 21 measured depths by 0.30 eV on average (14% of the gap, against a mark of 10%), mostly by being shallower, and ordered 87% of clearly different pairs rightly. Its charge transition levels missed 12 by 0.29 eV (15%), the screened hybrid's by 0.27 (14%), and both ordered only 55% rightly. HSE06 had the measured type of doping in 24 of 26 cases, and the site, shape or spin in 10 of 14, some of them measured on thicker crystals, and two hosts' ionisation energies missed by 3% on average. Before doubtful measurements were set aside those were 25 of 29, 10 of 15 and, for three hosts, 6%. No formation energy was checked against a measurement. In r²SCAN+rVV10, and mostly in Mo and W dichalcogenides, a cell about twice as large moved formation energies and levels by 0.02 eV on average (under 1% of the mean energy or gap), though a shallow carrier's can move by 0.2. In that functional VASP repeated 49 formation energies to 0.02 eV on average (0.7% of their mean size), and 99 levels to under 0.01 eV (0.3% of the gap). In 59 cases from across this kind, a search with three times the starts found an HSE06 state that was over 0.1 eV lower (4% of a typical gap) at 10 of 195 charges, by up to 0.85 eV, though at none in a Mo or W dichalcogenide.", "definitions": "A defect counts as named while its guests stay near their sites and no other atom leaves its own by most of a bond. Other defects of the same atoms, such as swaps, weren't searched in full. Charge transition levels are thermodynamic, between the lowest shapes and spins found at each charge, and include the weakly screened energy of charging a sheet in vacuum. Of the band gaps, only the screened hybrid's and G₀W₀'s have that energy too, so a level just beyond another method's edge (a negative depth) can be inside a free sheet's gap. The screened hybrid's depths can be a few tenths of an eV too large, as its gap is mostly wider than G₀W₀'s and lacks spin–orbit coupling. A substrate or a dielectric would narrow the gap, and make donors and acceptors shallower. A carrier spreads over the cell if its mean weight on the outer half of the atoms is over 60% of that on all. A charge that is only such a carrier isn't counted, and a method that doesn't hold a charge has no value for its levels. A defect that is positive at mid-gap acts as a donor, and one that is negative as an acceptor, while a neutral one may still be a deep trap. There two charges are given where a level lies within 0.1 eV, and a neutral defect's spread carrier counts as given up. The screening length is 2π times the in-plane polarisability. One-electron levels are Kohn–Sham eigenvalues above that method's valence band, aligned by the far atoms with no charge correction. They're among the ten bands on either side of the last filled one, less those that spread over the cell. Without spin or spin–orbit coupling each holds two electrons. HSE06's solid reservoirs have r²SCAN+rVV10's cells, which are scaled to its own minimum unless they hold layers, chains or molecules. In a limit that is rich in one of the host's elements, the monolayer sets the other's, and no further compound is considered. A method in which the monolayer is unstable against its elements has no such limits. Heights count from the bent sheet, and nearest atoms are in Å from the defect's middle, with z along the normal. Moments are Hirshfeld's. A small v is a vacancy.", "notes": ["Zn_Mo–v_Se(+1) has opposed moments in HSE06, which favours them, so it may be a broken-symmetry stand-in for the true spin state. Its largest moment is 0.8 μB there, and 0.6 in r²SCAN+rVV10.", "Zn_Mo–v_Se(0) has another spin within 0.05 eV in HSE06, so its spin is undecided.", "Zn_Mo–v_Se(-1) has opposed moments in HSE06, which favours them, so it may be a broken-symmetry stand-in for the true spin state. Its largest moment is 0.5 μB there, and 0.4 in r²SCAN+rVV10.", "Zn_Mo–v_Se(-2) has opposed moments in HSE06, which favours them, so it may be a broken-symmetry stand-in for the true spin state. Its largest moment is 0.5 μB there, and 0.0 in r²SCAN+rVV10, where a search found a state only 3 meV lower, probably with moments.", "In r²SCAN+rVV10 the level to the charge +2 lies well inside the valence band, and isn't listed."], "host_values": {"lattice_constants_Å": {"HSE06": [3.281], "r²SCAN+rVV10": [3.304], "rev-vdW-DF2": [3.304]}, "bonds_in_HSE06_Å": {"Mo–Se": [2.51]}, "band_gap_eV": {"HSE06": 1.98, "screened hybrid": 2.44, "r²SCAN+rVV10": 1.57, "rev-vdW-DF2": 1.49, "r²SCAN+rVV10 with spin–orbit coupling": 1.46, "G₀W₀ from r²SCAN, on HSE06's structure": 2.18}, "valence_band_from_the_vacuum_eV": {"HSE06": -5.72, "screened hybrid": -5.99, "r²SCAN+rVV10": -5.58, "rev-vdW-DF2": -5.53, "r²SCAN+rVV10 with spin–orbit coupling": -5.48}, "static_screening_length_in_r²SCAN+rVV10_Å": 49.5, "carriers_trapped_by_the_perfect_sheet": {"about": "In the same cells and methods, the sheet with no defect was searched for a pair of holes or of electrons that traps itself, from joined atoms and broken bonds, and in HSE06 for a single carrier, from a few distortions. A positive depth means that they are lower trapped than in the band, and a negative one that the state is metastable. No barrier to trapping was calculated, and none of this was checked against a measurement.", "states": [{"carriers": "an electron", "structure_in_HSE06": "No bond is made or broken. The largest moment is 0.53 μB, on Mo.", "transition": "(0/-1)", "below_the_conduction_band_eV": {"HSE06": -0.29, "screened hybrid": -0.07}}]}, "formation_energy_eV_per_formula_unit": {"HSE06": -2.31, "r²SCAN+rVV10": -2.05, "rev-vdW-DF2": -1.85}}, "formation_energy_when_neutral_eV": {"from hcp Zn, bcc Mo and solid Se (P3_121)": {"HSE06": 6.01, "r²SCAN+rVV10": 5.76, "rev-vdW-DF2": 5.7}, "on the two limits": "They are lower bounds, since a guest's own compounds with the host's elements may form first, which can raise them by several eV.", "Mo-rich, with Zn from hcp Zn": {"HSE06": 4.86, "r²SCAN+rVV10": 4.74, "rev-vdW-DF2": 4.77}, "Se-rich, with Zn from hcp Zn": {"HSE06": 3.7, "r²SCAN+rVV10": 3.72, "rev-vdW-DF2": 3.85}}, "energy_to_part_it_into_its_two_neutral_defects_eV": {"HSE06": 1.69, "r²SCAN+rVV10": 1.6, "rev-vdW-DF2": 1.48}, "charge_with_the_Fermi_level_at_mid_gap": {"HSE06": "0 or -1", "screened hybrid": "0", "r²SCAN+rVV10": "0", "rev-vdW-DF2": "0"}, "charges_stable_within_the_gap": {"HSE06": [1, 0, -1], "screened hybrid": [1, 0, -1, -2]}, "charge_transition_levels": [{"transition": "(+1/0)", "from_the_vacuum_eV": {"HSE06": -5.44, "screened hybrid": -5.47, "r²SCAN+rVV10": -5.51, "rev-vdW-DF2": -5.52, "r²SCAN+rVV10 with spin–orbit coupling": -5.5}, "above_the_valence_band_eV": {"HSE06": 0.28, "screened hybrid": 0.51, "r²SCAN+rVV10": 0.07, "rev-vdW-DF2": 0.02, "r²SCAN+rVV10 with spin–orbit coupling": -0.02}, "below_the_conduction_band_eV": {"HSE06": 1.7, "screened hybrid": 1.92, "r²SCAN+rVV10": 1.5, "rev-vdW-DF2": 1.48, "r²SCAN+rVV10 with spin–orbit coupling": 1.48}}, {"transition": "(0/-1)", "from_the_vacuum_eV": {"HSE06": -4.67, "screened hybrid": -4.64, "r²SCAN+rVV10": -4.63, "rev-vdW-DF2": -4.67, "r²SCAN+rVV10 with spin–orbit coupling": -4.63}, "above_the_valence_band_eV": {"HSE06": 1.06, "screened hybrid": 1.34, "r²SCAN+rVV10": 0.95, "rev-vdW-DF2": 0.86, "r²SCAN+rVV10 with spin–orbit coupling": 0.85}, "below_the_conduction_band_eV": {"HSE06": 0.92, "screened hybrid": 1.09, "r²SCAN+rVV10": 0.62, "rev-vdW-DF2": 0.63, "r²SCAN+rVV10 with spin–orbit coupling": 0.61}}, {"transition": "(-1/-2)", "from_the_vacuum_eV": {"HSE06": -3.74, "screened hybrid": -3.75, "r²SCAN+rVV10": -3.79, "rev-vdW-DF2": -3.85, "r²SCAN+rVV10 with spin–orbit coupling": -3.79}, "above_the_valence_band_eV": {"HSE06": 1.98, "screened hybrid": 2.24, "r²SCAN+rVV10": 1.79, "rev-vdW-DF2": 1.68, "r²SCAN+rVV10 with spin–orbit coupling": 1.69}, "below_the_conduction_band_eV": {"HSE06": 0.0, "screened hybrid": 0.2, "r²SCAN+rVV10": -0.22, "rev-vdW-DF2": -0.19, "r²SCAN+rVV10 with spin–orbit coupling": -0.23}}], "agreement_of_the_methods": "HSE06, r²SCAN+rVV10 and rev-vdW-DF2 agree on the sign of the formation energy from the elements, and span 0.31 eV, or 5% of the largest. HSE06, screened hybrid, r²SCAN+rVV10 and rev-vdW-DF2 agree on its charge at mid-gap, though a level lies close to there. From the vacuum, the 4 functionals' (+1/0) levels span 0.08 eV, or 4% of HSE06's gap. From the vacuum, the 4 functionals' (0/-1) levels span 0.04 eV, or 2% of HSE06's gap. From the vacuum, the 4 functionals' (-1/-2) levels span 0.11 eV, or 6% of HSE06's gap.", "states": [{"charge": 1, "method": "HSE06", "net_spin_μB": 1, "structure": "One Zn lies 0.15 Å along the normal and 0.28 Å sideways from a site of Mo, with 5 Se at 2.53 Å and 2 Mo at 3.12 Å. A site of Se is empty, and around it Mo–Mo is 3.32 Å, against 3.28 Å in the perfect sheet. The two sites are 2.52 Å apart.", "largest_moments_μB": ["Mo 0.77", "Mo -0.75", "Mo 0.45", "Mo 0.40", "Mo 0.09", "Mo -0.08"], "Bader_charges_e": ["Zn +0.79"], "one_electron_levels_in_the_gap_eV": {"HSE06": ["0.06: up, filled, 67% on Mo, 30% on Se", "0.91: up, empty, 66% on Mo, 32% on Se", "1.06: up, empty, 67% on Mo, 29% on Se", "1.63: up, empty, 73% on Mo, 26% on Se", "1.84: up, empty, 66% on Mo, 34% on Se", "0.90: down, empty, 67% on Mo, 31% on Se", "0.98: down, empty, 63% on Mo, 35% on Se", "1.24: down, empty, 68% on Mo, 27% on Se, 5% on Zn", "1.68: down, empty, 71% on Mo, 28% on Se"], "r²SCAN+rVV10 with spin–orbit coupling": ["0.03: filled", "0.41 (×2): empty", "0.53: empty", "0.59: empty", "0.69: empty", "1.07: empty", "1.10: empty", "1.30: empty", "1.43: empty"]}, "charge_correction_eV": 0.7, "nearest_atoms": ["Zn 0.00 -1.09 -0.22", "Se 0.00 1.07 -1.51", "Se -1.70 -1.72 1.55", "Se 1.70 -1.72 1.55", "Se 1.82 -1.85 -1.80", "Se -1.82 -1.85 -1.80", "Mo -1.66 2.20 -0.13", "Mo 1.66 2.21 -0.14", "Mo 1.70 -3.70 -0.06", "Mo -1.70 -3.70 -0.06", "Se 3.19 1.10 1.55", "Se -3.20 1.10 1.55", "Se -1.62 3.93 1.64", "Se 1.61 3.94 1.64", "Mo -3.37 -0.84 -0.08", "Mo 3.37 -0.85 -0.08", "Se 0.00 -4.61 -1.68"], "next_states_found": [{"higher_by_eV": {"HSE06": 0.06}, "net_spin_μB": 3, "structure": "One Zn lies 0.13 Å along the normal and 0.34 Å sideways from a site of Mo, with 5 Se at 2.52 (×4) and 2.54 Å and 2 Mo at 3.08 Å. A site of Se is empty, and around it Mo–Mo is 3.36 Å, against 3.28 Å in the perfect sheet. The two sites are 2.52 Å apart."}, {"higher_by_eV": {"HSE06": 0.48}, "net_spin_μB": 5, "structure": "One Zn lies 0.15 Å along the normal and 0.14 Å sideways from a site of Mo, with 5 Se at 2.49 and 2.51 (×4) Å and 2 Mo at 3.26 Å. A site of Se is empty, and around it Mo–Mo is 3.32 Å, against 3.28 Å in the perfect sheet. The two sites are 2.52 Å apart."}]}, {"charge": 0, "method": "HSE06", "net_spin_μB": 2, "structure": "One Zn lies 0.10 Å along the normal and 0.30 Å sideways from a site of Mo, with 5 Se at 2.49, 2.51 (×2) and 2.54 (×2) Å and 2 Mo at 3.10 Å. A site of Se is empty, and around it Mo–Mo is 3.31 Å, against 3.28 Å in the perfect sheet. The two sites are 2.52 Å apart.", "largest_moments_μB": ["Mo 0.69", "Mo 0.49", "Mo 0.38", "Mo 0.36", "Mo -0.23", "Mo 0.10", "Mo 0.08"], "Bader_charges_e": ["Zn +0.80"], "one_electron_levels_in_the_gap_eV": {"HSE06": ["0.02: up, filled, 82% on Se, 12% on Mo, 6% on Zn", "0.15: up, filled, 64% on Mo, 34% on Se", "0.27: up, filled, 66% on Mo, 31% on Se", "1.16: up, empty, 66% on Mo, 31% on Se", "1.69: up, empty, 74% on Mo, 25% on Se", "1.94: up, empty, 65% on Mo, 34% on Se", "0.05: down, filled, 68% on Mo, 31% on Se", "0.13: down, filled, 83% on Se, 11% on Mo, 6% on Zn", "1.08: down, empty, 65% on Mo, 33% on Se", "1.23: down, empty, 63% on Mo, 34% on Se", "1.45: down, empty, 70% on Mo, 26% on Se", "1.79: down, empty, 73% on Mo, 27% on Se"], "r²SCAN+rVV10 with spin–orbit coupling": ["0.00: filled", "0.10 (×3): filled", "0.18: filled", "0.63: empty", "0.70: empty", "0.76: empty", "0.89: empty", "1.13: empty", "1.23: empty", "1.37: empty"]}, "nearest_atoms": ["Zn -0.01 -1.10 -0.16", "Se 0.03 1.03 -1.49", "Se 1.70 -1.69 1.56", "Se -1.72 -1.74 1.57", "Se 1.80 -1.82 -1.79", "Se -1.82 -1.85 -1.79", "Mo -1.61 2.19 -0.13", "Mo 1.69 2.16 -0.13", "Mo 1.73 -3.67 -0.06", "Mo -1.72 -3.70 -0.05", "Se -3.17 1.09 1.55", "Se 3.23 1.12 1.57", "Se -1.58 3.93 1.64", "Se 1.63 3.92 1.62", "Mo -3.37 -0.84 -0.07", "Mo 3.38 -0.78 -0.08", "Se 0.01 -4.59 -1.67", "Se 0.01 -4.54 1.59"], "next_states_found": [{"higher_by_eV": {"HSE06": 0.0}, "net_spin_μB": 0, "structure": "One Zn lies 0.12 Å along the normal and 0.29 Å sideways from a site of Mo, with 5 Se at 2.50, 2.52 (×2) and 2.54 (×2) Å and 2 Mo at 3.12 Å. A site of Se is empty, and around it Mo–Mo is 3.32 Å, against 3.28 Å in the perfect sheet. The two sites are 2.51 Å apart. Its moments are opposed (a broken-symmetry state), so this isn't a true gap between multiplets."}, {"higher_by_eV": {"HSE06": 0.17}, "net_spin_μB": 4, "structure": "One Zn lies 0.16 Å along the normal and 0.25 Å sideways from a site of Mo, with 5 Se at 2.49 and 2.54 (×4) Å and 2 Mo at 3.15 Å. A site of Se is empty, and around it Mo–Mo is 3.37 Å, against 3.28 Å in the perfect sheet. The two sites are 2.51 Å apart."}]}, {"charge": -1, "method": "HSE06", "net_spin_μB": 1, "structure": "One Zn lies 0.10 Å along the normal and 0.32 Å sideways from a site of Mo, with 5 Se at 2.50 (×2), 2.52 (×2) and 2.54 Å and 2 Mo at 3.09 Å. A site of Se is empty, and around it Mo–Mo is 3.35 Å, against 3.28 Å in the perfect sheet. The two sites are 2.52 Å apart.", "largest_moments_μB": ["Mo -0.50", "Mo 0.47", "Mo 0.45", "Mo 0.45", "Mo 0.43", "Mo -0.42", "Mo 0.09"], "Bader_charges_e": ["Zn +0.81"], "one_electron_levels_in_the_gap_eV": {"HSE06": ["0.04: up, filled, 68% on Mo, 31% on Se", "0.17: up, filled, 81% on Se, 13% on Mo, 6% on Zn", "0.29: up, filled, 58% on Mo, 38% on Se", "0.43: up, filled, 65% on Mo, 32% on Se", "1.49: up, empty, 67% on Mo, 30% on Se", "1.84: up, empty, 75% on Mo, 24% on Se", "0.05: down, filled, 70% on Mo, 30% on Se", "0.24: down, filled, 82% on Se, 11% on Mo, 6% on Zn", "0.43: down, filled, 64% on Mo, 34% on Se", "1.37: down, empty, 61% on Mo, 35% on Se", "1.54: down, empty, 69% on Mo, 28% on Se", "1.94: down, empty, 74% on Mo, 25% on Se"], "r²SCAN+rVV10 with spin–orbit coupling": ["0.13 (×2): filled", "0.16: filled", "0.22: filled", "0.29: filled", "0.42 (×2): filled", "0.87: empty", "0.99 (×2): empty", "1.31: empty", "1.35: empty"]}, "charge_correction_eV": 0.73, "nearest_atoms": ["Zn 0.01 -1.11 -0.16", "Se 0.00 1.03 -1.49", "Se -1.72 -1.70 1.55", "Se 1.71 -1.70 1.57", "Se 1.82 -1.82 -1.78", "Se -1.81 -1.82 -1.78", "Mo -1.68 2.15 -0.13", "Mo 1.67 2.16 -0.13", "Mo 1.74 -3.67 -0.05", "Mo -1.75 -3.66 -0.05", "Se 3.21 1.12 1.57", "Se -3.23 1.12 1.57", "Se -1.62 3.92 1.62", "Se 1.61 3.93 1.63", "Mo -3.40 -0.79 -0.08", "Mo 3.39 -0.79 -0.08", "Se 0.00 -4.55 -1.66", "Se -0.01 -4.50 1.58"], "next_states_found": [{"higher_by_eV": {"HSE06": 0.08}, "net_spin_μB": 3, "structure": "One Zn lies 0.13 Å along the normal and 0.24 Å sideways from a site of Mo, with 5 Se at 2.49, 2.51 and 2.54 (×3) Å and 2 Mo at 3.16 and 3.18 Å. A site of Se is empty, and around it Mo–Mo is 3.37 Å, against 3.28 Å in the perfect sheet. The two sites are 2.52 Å apart. Its moments are opposed (a broken-symmetry state), so this isn't a true gap between multiplets."}, {"higher_by_eV": {"HSE06": 0.24}, "net_spin_μB": 5, "structure": "One Zn lies 0.14 Å along the normal and 0.22 Å sideways from a site of Mo, with 5 Se at 2.48 and 2.54 (×4) Å and 2 Mo at 3.19 Å. A site of Se is empty, and around it Mo–Mo is 3.51 Å, against 3.28 Å in the perfect sheet. The two sites are 2.52 Å apart."}]}, {"charge": -2, "method": "HSE06", "net_spin_μB": 0, "structure": "One Zn lies 0.12 Å along the normal and 0.45 Å sideways from a site of Mo, with 5 Se at 2.48 (×2), 2.50 (×2) and 2.60 Å and 2 Mo at 3.00 Å. A site of Se is empty, and around it Mo–Mo is 3.32 Å, against 3.28 Å in the perfect sheet. The two sites are 2.51 Å apart.", "largest_moments_μB": ["Mo 0.46", "Mo -0.45", "Mo -0.41", "Mo 0.40", "Mo -0.35", "Mo 0.35", "Mo 0.10"], "Bader_charges_e": ["Zn +0.81"], "one_electron_levels_in_the_gap_eV": {"HSE06": ["0.10: up, filled, 69% on Mo, 31% on Se", "0.38: up, filled, 81% on Se, 12% on Mo, 6% on Zn", "0.56: up, filled, 62% on Mo, 36% on Se", "0.67: up, filled, 59% on Mo, 36% on Se, 5% on Zn", "1.64: up, empty, 67% on Mo, 30% on Se", "0.10: down, filled, 68% on Mo, 31% on Se", "0.38: down, filled, 81% on Se, 12% on Mo, 6% on Zn", "0.56: down, filled, 62% on Mo, 36% on Se", "0.67: down, filled, 59% on Mo, 36% on Se, 5% on Zn", "1.64: down, empty, 67% on Mo, 30% on Se"], "r²SCAN+rVV10 with spin–orbit coupling": ["0.24 (×2): filled", "0.37 (×2): filled", "0.59 (×2): filled", "0.63 (×2): filled", "1.13 (×2): empty", "1.42 (×2): empty"]}, "charge_correction_eV": 2.91, "nearest_atoms": ["Zn 0.00 -1.17 -0.18", "Se 0.00 1.09 -1.48", "Se 1.71 -1.63 1.56", "Se -1.71 -1.64 1.56", "Se -1.82 -1.76 -1.80", "Se 1.82 -1.76 -1.80", "Mo -1.66 2.24 -0.14", "Mo 1.66 2.24 -0.14", "Mo 1.70 -3.63 -0.05", "Mo -1.71 -3.63 -0.05", "Se -3.19 1.18 1.55", "Se 3.19 1.18 1.55", "Se 1.61 4.00 1.62", "Se -1.61 4.00 1.62", "Mo -3.39 -0.74 -0.08", "Mo 3.39 -0.74 -0.09", "Se 0.00 -4.52 -1.67", "Se 0.00 -4.48 1.60"], "next_states_found": [{"higher_by_eV": {"HSE06": 0.07}, "net_spin_μB": 2, "structure": "One Zn lies 0.16 Å along the normal and 0.34 Å sideways from a site of Mo, with 5 Se at 2.48, 2.50 (×2), 2.53 and 2.55 Å and 2 Mo at 3.05 and 3.08 Å. A site of Se is empty, and around it Mo–Mo is 3.34 Å, against 3.28 Å in the perfect sheet. The two sites are 2.52 Å apart. Its moments are opposed (a broken-symmetry state), so this isn't a true gap between multiplets."}, {"higher_by_eV": {"HSE06": 0.09}, "net_spin_μB": 0, "structure": "One Zn lies 0.10 Å along the normal and 0.59 Å sideways from a site of Mo, with 5 Se at 2.47 (×2), 2.50 (×2) and 2.63 Å and 2 Mo at 2.88 Å. A site of Se is empty, and around it Mo–Mo is 3.31 Å, against 3.28 Å in the perfect sheet. The two sites are 2.51 Å apart."}]}], "run_times": ["r²SCAN+rVV10 single point in our DFT code (48 atoms): 16 s on 4 vCPUs (AMD EPYC).", "r²SCAN+rVV10 rough relaxations of the search, up to eight in turn, in our DFT code, 24 runs (47 atoms): 65 to 1,946 s each on 4 vCPUs (AMD EPYC 9755).", "relaxations with a learned potential, and not DFT (47 atoms): 3 s on one shared H100.", "r²SCAN+rVV10 single point in our DFT code, 6 runs (107 to 108 atoms): 37 to 278 s each on 16 vCPUs (AMD EPYC, AMD EPYC 9755).", "r²SCAN+rVV10 relaxation in our DFT code, 17 runs (107 atoms): 121 to 658 s each on 16 vCPUs (AMD EPYC 9755, Intel Xeon 6975P-C).", "HSE06 single point in our DFT code (108 atoms): 18 s on one H200.", "HSE06 relaxation in our DFT code, 16 runs (107 atoms): 14 to 55 s each on one H100.", "HSE06 search for a lower electronic state in our DFT code, 4 runs (107 atoms): 53 to 68 s each on one H100.", "r²SCAN+rVV10 search for a lower electronic state in our DFT code, 6 runs (107 atoms): 525 to 2,786 s each on 16 vCPUs (AMD EPYC 9755).", "screened hybrid single point in our DFT code (108 atoms): 23 s on one H200.", "screened hybrid single point with a search for a lower electronic state in our DFT code, 4 runs (107 atoms): 103 to 143 s each on one H100.", "rev-vdW-DF2 single point in our DFT code (108 atoms): 30 s on 16 vCPUs (AMD EPYC).", "rev-vdW-DF2 relaxation with a search for a lower electronic state in our DFT code, 4 runs (107 atoms): 147 to 446 s each on 16 vCPUs (AMD EPYC 9755, Intel Xeon 6975P-C).", "r²SCAN+rVV10 spin–orbit single point in our DFT code (108 atoms): 14 s on one H200.", "r²SCAN+rVV10 spin–orbit single point with a search for a lower electronic state in our DFT code, 4 runs (107 atoms): 27 to 65 s each on one H100."]}